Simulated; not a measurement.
{"step": "SiH2I2* → SiHI2* + H*", "covered_by": "(Cp)*, 3 in the cell, or 1.9 a nm²", "abbreviations": {"Cp": "cyclopentadienyl, C5H5"}, "face": "CoSi(100)", "about": "Part of a network of reactions for the thermal atomic layer deposition of CoSi on itself. The slab was cut from the crystal at rev-vdW-DF2's lattice (a = 4.419 Å), and is 7.5 Å thick, with its lowest 50% of atoms held and Co and Si outermost. In rev-vdW-DF2 it had the lowest surface energy, by only 1 to 3%, of 29 endings of 6 low-index faces that aren't polar, each in its smallest cell, at chemical potentials midway between those of the film's equilibria with its two neighbouring solids. In rev-vdW-DF2's tests of this slab with Cl, CO and an adatom, a finer k-mesh than the energies' moved an energy of adsorption by up to 0.008 eV (0.5%), a wider cell (where the site was the same) by 0.005 eV (0.3%), and more held layers by 0.01 eV (0.7%), where the percentages are of those energies' mean size. The clean slab has no moment in rev-vdW-DF2, but r²SCAN+rVV10 has a magnetic state that is 20 meV an atom lower, which isn't used.", "method": "Plane-wave PAW DFT in our DFT code. rev-vdW-DF2 made the structures and vibrations, from starts that learned potentials proposed, and r²SCAN+rVV10, optB88-vdW and RPBE are single points on those structures. optB88-vdW is close kin to rev-vdW-DF2, so their agreement shows little. RPBE has no dispersion, so it binds large fragments too weakly, to the slab and to each other. A star marks what is adsorbed. Energies are electronic, with no zero-point energy unless they say so. PET-MAD ran with D3 dispersion. The slab is Co64Si64, with its lowest 64 atoms held, in a cell of 1.56 nm² by 25 Å, with a dipole correction. Its k-mesh is 2×2 shifted for structures and 2×2 shifted for energies, which are extrapolated from a Gaussian smearing of 0.2 eV. Each energy had a search for lower electronic states. rev-vdW-DF2's also tested for a magnet, and the other methods have spin only where it found one. In a bond or a structure the slab's atoms are marked (s) and the layer's (l), and z is from the slab's highest atom under the layer alone. Atoms count as bonded within 1.22 times the sum of their covalent radii plus 0.1 Å, and hollows of different stacking aren't told apart. Wavenumbers are with the slab held still, so by the reduced mass the stretch of a bond to one of its atoms is too low, by up to about half where that atom is much the lighter. The layer is held still too, so the stretch of a heavy atom's bond to one of its light atoms can be several times too low. The layer's copies are spectators, and whatever the equation names is added to them. Every structure has that same count, which stay whole on the slab but are arranged anew, and its energy is taken against the layer alone, as its own search arranged it, which needn't be the lowest way. What is added can squeeze the spectators into the rest of a small cell, which can cost more than on a wide face at this coverage. Only a metal atom that is added, bare or in a complex, may bond to spectators, and not if one of its ligands is their like. Any other bond to one counts as another species, and so as another step. Whether such a layer would form, or last at a process's temperature, isn't tested here. Each reactant and product is at its lowest found, in a cell of its own with the whole layer. But SiH2I2* was sought by landing the free molecule, so a lower form may lie behind a barrier. A path may pass through such a form, and the values still count from the given one.", "the_layer_alone_in_rev-vdW-DF2": {"copies_by_their_bonds": {"C to 1 Co (×2); C to 1 Si": 3}}, "search": "The learned potential PET-MAD began 18 scans and 40 guesses with the bonds half made, tried tops in 64 further arrangements of the spectators, and refined the lowest. DFT tried 3 of its lowest paths, and a lower one may exist. Moves between sites, of the spectators too, are taken to be faster than the step.", "known_errors": ["Against 15 barriers of small molecules on Ru, Rh, Ir and NiAl, derived from measurements (three are those of functionals that match molecular beams, one of them RPBE), the mean absolute error was 0.41 eV (46% of the mean size) in rev-vdW-DF2, 0.50 (55%) in r²SCAN+rVV10, 0.35 (39%) in optB88-vdW and 0.16 (18%) in RPBE. On average rev-vdW-DF2 put the 7 from the gas 0.56 eV (77%) too low, the 5 splittings on the surface 0.29 eV (31%) too low and the 3 recombinations 0.28 eV (22%) too high. In rev-vdW-DF2, 29 differences between them of over 0.2 eV (0.87 on average) were 58% off, and 86% had the right sign. So rev-vdW-DF2 missed our pass mark (0.2 eV and 25%, with differences under 50% off and 85% right in sign). RPBE met it. Trends between faces are barely tested. No measured case had a halogen, a precursor or a large ligand, or was on Mo or a silicide.", "That check is of clean faces. Among spectators only two values were checked, water's binding among O on Ru and CO's barrier to burning among O on Rh (with 0.44 of a layer, against the measured 0.5), and the mean absolute error was 0.18 eV (20% of the mean size) in rev-vdW-DF2, 0.33 (37%) in r²SCAN+rVV10, 0.18 (21%) in optB88-vdW and 0.27 (30%) in RPBE. These are too few for a pass.", "A lower arrangement may exist. A fragment that is no step's reactant has seldom had such a start.", "Of 161 random states and tops on covered faces, a search twice as long from another seed found one lower by over 0.1 eV for 29 (18%), by 1.12 eV at most, and only a higher one for 25. It found one for 1 of the 2 that had none.", "In 14 random cases with no spin in the narrower cells, VASP's r²SCAN+rVV10 gave the saddles' heights over their two ends within 0.008 eV of this program's on average (1.0% of their mean size), and 0.04 eV at worst."], "outcome": "The top is a saddle that was converged on DFT's forces, with a negative curvature along its mode. DFT relaxations from its two sides gave the structures before and after it. Those could stop at 0.05 eV/Å, so either may be a shelf and no true minimum.", "top_above_the_reactants_eV": {"covered": {"rev-vdW-DF2": 0.4, "r²SCAN+rVV10": 0.44, "optB88-vdW": 0.41, "RPBE": 0.4, "range": "0.04 eV, 10% of their mean size (0.04 eV without RPBE)"}, "clean": {"rev-vdW-DF2": 0.61, "r²SCAN+rVV10": 0.73, "optB88-vdW": 0.56, "RPBE": 0.61}}, "top_above_the_free_molecule_eV": {"covered": {"rev-vdW-DF2": -2.09, "r²SCAN+rVV10": -2.28, "optB88-vdW": -2.05, "RPBE": -0.65, "range": "1.63 eV, 92% of their mean size (0.23 eV without RPBE)", "signs": "agree"}, "clean": {"rev-vdW-DF2": -1.89, "r²SCAN+rVV10": -2.0, "optB88-vdW": -1.84, "RPBE": -0.61}}, "top_above_the_products_eV": {"covered": {"rev-vdW-DF2": 0.44, "r²SCAN+rVV10": 0.57, "optB88-vdW": 0.33, "RPBE": 0.37, "range": "0.24 eV, 56% of their mean size (0.24 eV without RPBE)"}, "clean": {"rev-vdW-DF2": 0.84, "r²SCAN+rVV10": 1.01, "optB88-vdW": 0.65, "RPBE": 0.77}}, "reaction_energy_eV": {"covered": {"rev-vdW-DF2": -0.04, "r²SCAN+rVV10": -0.13, "optB88-vdW": 0.08, "RPBE": 0.03, "range": "0.21 eV, of values near zero (0.21 eV without RPBE)", "signs": "differ"}, "clean": {"rev-vdW-DF2": -0.23, "r²SCAN+rVV10": -0.28, "optB88-vdW": -0.1, "RPBE": -0.15}}, "rise_of_the_top_from_the_clean_face_eV": {"rev-vdW-DF2": -0.2, "r²SCAN+rVV10": -0.28, "optB88-vdW": -0.21, "RPBE": -0.05, "range": "0.23 eV, 124% of their mean size (0.08 eV without RPBE)", "signs": "agree"}, "entrance": "PET-MAD pressed the molecule through the layer onto the slab and lifted it off in several ways, and DFT relaxed only the highest point of the lowest one or two, with the height of its centre held and springs that keep its bonds from stretching far, which can raise it. A point whose layer then moved by over 0.8 Å is passed over, so the easiest way in may be lower. It lay 3.7 Å from the slab, and at -0.46 eV against the free molecule in rev-vdW-DF2. So no clear barrier over the gas was seen, but the potential may hide one further in.", "rates": {"about": "By transition-state theory, at kT/h over the highest in free energy of the top and the two sides, with no tunnelling, diffusion or count of equivalent paths. Where two fragments meet, a constant is per site, and is to be multiplied by both coverages. The adsorbate's atoms vibrate harmonically on a rigid slab, with imaginary modes and those under 50 cm⁻¹ raised to that, which understates the entropy of what is loosely bound. They leave out the layer's own vibrations and the entropy of its arrangements.", "°C": [200, 300, 400], "forward": {"rev-vdW-DF2_zero_point_change_to_the_top_eV": -0.06, "rev-vdW-DF2_prefactor_over_the_top_at_300_°C_per_s": "1.4e+13", "log10_rate_constant_per_s": {"rev-vdW-DF2": [9.5, 10.2, 10.7], "r²SCAN+rVV10": [9.1, 9.9, 10.4], "optB88-vdW": [9.4, 10.1, 10.6], "RPBE": [9.5, 10.2, 10.7], "range": [0.4, 0.3, 0.3], "range_without_RPBE": [0.4, 0.3, 0.3]}}, "backward": {"rev-vdW-DF2_zero_point_change_to_the_top_eV": -0.01, "rev-vdW-DF2_prefactor_over_the_top_at_300_°C_per_s": "6.2e+12", "log10_rate_constant_per_s": {"rev-vdW-DF2": [8.2, 9.0, 9.6], "r²SCAN+rVV10": [6.8, 7.9, 8.6], "optB88-vdW": [9.3, 10.0, 10.4], "RPBE": [8.9, 9.6, 10.1], "range": [2.5, 2.1, 1.8], "range_without_RPBE": [2.5, 2.1, 1.8]}}, "from_the_gas": {"about": "Of an ideal gas that is trapped at every collision, and then either leaves or takes this step, on 15 sites a nm². It assumes a free way to where the path begins, which may be a ready hole in the layer, so the real chance may be orders of magnitude lower.", "collisions_per_site_and_s_at_10_Pa": [4800.0, 4400.0, 4000.0], "log10_chance_per_collision_if_the_way_in_is_free": {"rev-vdW-DF2": [0.0, 0.0, 0.0], "r²SCAN+rVV10": [0.0, 0.0, 0.0], "optB88-vdW": [0.0, 0.0, 0.0], "RPBE": [0.0, 0.0, -0.1], "range": [0.0, 0.0, 0.1], "range_without_RPBE": [0.0, 0.0, 0.0]}}}, "in_rev-vdW-DF2": {"apart": {"SiH2I2*": "Si to 1 Co; H to 1 Co; I to 1 Co", "H*": "H to 1 Co", "SiHI2*": "Si to 2 Co and 2 Si; H to 1 Co; I to 1 Co"}, "along_the_path": {"before": {"eV_against_the_top_on_the_structures_mesh": -0.21, "parting_Si2–H3_Å": 1.85, "bonded": "I to 1 Co; Si to 1 Co; H to 1 Co"}, "top": {"eV_against_the_top_on_the_structures_mesh": 0.0, "parting_Si2–H3_Å": 2.59, "bonded": "I to 1 Co; Si to 1 Co; H to 1 Co; I to 1 Si"}, "after": {"eV_against_the_top_on_the_structures_mesh": -0.04, "parting_Si2–H3_Å": 2.83, "bonded": "I to 1 Co; Si to 1 Co; H to 2 Co; I to 1 Si"}}, "at_the_top": {"bonds_to_the_slab_Å": {"I1–Co(s)": [2.62], "Si2–Co(s)": [2.17], "H3–Co(s)": [1.56], "I5–Si(s)": [3.09]}, "own_bonds_Å": {"I1–Si2": 2.69, "Si2–H4": 1.51, "Si2–I5": 2.67}, "bader_charge_e": -0.34, "bader_charges_e": {"I1": -0.34, "Si2": 1.27, "H3": -0.23, "H4": -0.63, "I5": -0.41}, "work_function_eV": {"the_layer_alone": 4.33, "with_it": 4.54}, "wavenumbers_cm-1": "429i 24 34 55 74 92 101 219 231 323 484 617 650 1664 2059", "to_the_nearest_spectators_Å": ["I5–H(l) 3.17", "I1–H(l) 3.32", "I5–H(l) 3.35"], "structure_Å": "I1 0.00 0.00 2.37; Si2 1.64 2.10 1.99; H3 3.74 2.79 0.65; H4 2.37 1.94 3.30; I5 -0.08 3.94 2.85; Co(s) -0.73 -0.59 -0.07; Co(s) 2.38 2.44 -0.02; Si(s) 0.21 3.49 -0.19; H(l) -1.08 6.95 2.82; H(l) -3.00 1.43 2.41; H(l) 2.69 5.77 2.40"}}, "notes": ["Some of the clean face's values are from a cell of another width.", "On the clean face, the Si–H distance is already 2.03 Å in the minimum before the saddle, which is past what counts as a bond. "], "doubts": ["Some of these results are doubtful; see the notes after them."], "notes_on_the_results": {"doubts": ["On PET-MAD 7 of 56 starts of SiH2I2* broke up, so it may split where it reaches the slab, as most of those starts put it in a ready hole in the layer. Its state is only the lowest that stayed whole.", "In rev-vdW-DF2 1 of 4 starts of SiH2I2* on the clean face didn't stay as they were. The lowest of those became SiHI2* + H*, 0.06 eV below the given state, which may be short-lived.", "On PET-MAD 35 of 112 starts of SiH2I2* on the clean face broke up, so it may split as it lands. Its state is only the lowest that stayed whole."]}, "run_times": ["a search for a fragment's layers with the learned potential PET-MAD (228 atoms): 5,561 s on 16 vCPUs (AMD EPYC).", "anneals by molecular dynamics, and relaxations with a learned potential, and not DFT (158 atoms): 165 s on one shared H100.", "relaxations with a learned potential, and not DFT (158 atoms): 2 s on one shared H100.", "rev-vdW-DF2 relaxation of a slab in our DFT code, 4 runs (158 atoms): 248 to 273 s each on 16 vCPUs (AMD EPYC).", "rev-vdW-DF2 single point on a slab in our DFT code, with a search for lower electronic states, 3 runs (158 to 163 atoms): 77 to 3,069 s each on 16 vCPUs (AMD EPYC).", "a search for a fragment's poses with the learned potential PET-MAD (133 atoms): 1,487 s on 16 vCPUs (AMD EPYC).", "a search for a step's saddles with the learned potential PET-MAD, 2 runs (133 to 163 atoms): 1,682 to 1,823 s each on 16 vCPUs (AMD EPYC, Intel Xeon).", "a search for a fragment's poses among spectators with the learned potential PET-MAD (163 atoms): 1,717 s on 16 vCPUs (Intel Xeon).", "rev-vdW-DF2 search for a saddle and its ends in our DFT code, with the learned potential PET-MAD choosing the steps (163 atoms): 981 s on 16 vCPUs (AMD EPYC).", "r²SCAN+rVV10 single point on a slab in our DFT code, with a search for lower electronic states, 2 runs (158 to 163 atoms): 234 to 296 s each on 16 vCPUs (AMD EPYC).", "optB88-vdW single point on a slab in our DFT code, with a search for lower electronic states, 2 runs (158 to 163 atoms): 62 to 69 s each on 16 vCPUs (AMD EPYC).", "RPBE single point on a slab in our DFT code, with a search for lower electronic states, 2 runs (158 to 163 atoms): 49 to 50 s each on 16 vCPUs (AMD EPYC).", "rev-vdW-DF2 force constants of an adsorbate by finite differences in our DFT code (163 atoms): 1,313 s on 16 vCPUs (AMD EPYC)."]}